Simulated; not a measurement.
{"material": "amorphous SiO₂/largely crystalline HfO₂ with an oxide layer of 75% Y and 25% B", "family": "dipole layers between amorphous silica and largely crystalline hafnia", "design": {"dopant": "Y", "codopant": "B", "share": 25}, "added_cations_1e14_per_cm2": {"B": 1.81, "Y": 5.44}, "method": "Learned potentials made this structure. NEP89 quenched the two films, and PET-MAD relaxed them, and then, with every mass set to 25 u, melted the middle of the stack at 5000 K, held it at 3200 K for 4.5 ps, cooled it to 1400 K in 9 ps and then to 100 K, and relaxed it. r²SCAN at 500 eV (PAW, Γ point, dipole correction) then relaxed it for up to 12 steps, towards 0.12 eV/Å. Atoms tagged 0 stayed where the potentials put them, and those tagged 2 moved as one body. The undoped stacks' and crystalline oxides' values were calculated beforehand in the DFT code, with the same PAW files. A threshold shift is the vacuum step of a blank, which is the same stack with a layer of HfO₂, less this stack's.", "check_against_measurements": "This method missed its check: for six elements, differences between mean shifts were 0.32 V off, where 0.25 was allowed and predicting no change gives 0.44. That supports a large change's direction, and not its size. The other quantities are unchecked. No measured shift was compared for B. Measured with Y alone, in other stacks: −0.14 V for 0.1 nm of its oxide, and −0.22 V for 0.7 nm (Zheng et al., IEEE Transactions on Electron Devices, 2022).", "limits": "There is no silicon channel, gate metal or fixed charge, and the layer was put at the interface by hand. The potentials have no explicit long-range electrostatics. PET-MAD's energies favour large dipoles more than r²SCAN's do, so it probably exaggerates differences between layers. The slab's free faces can set its gap. The melt's height is fixed by an assumed volume for each oxide, which the added thickness mostly repeats.", "note": "This is one small glass. Its step scatters from glass to glass by 0.6 to 1.2 V, depending on the layer, so only the mean of many is a prediction. A state's shares are as the DFT code divides it among the atoms, and another division would give other shares.", "zero_of_the_shifts": "The blank only adds HfO₂ to HfO₂, which should shift nothing, yet its vacuum step lies 0.26 ± 0.05 V from that of the stack with no layer, for an unknown cause. So the zero of these shifts is unsure by about that much, and those from the blank were mostly more negative than the measured ones.", "threshold_shift_of_all_cells_V": {"mean": -0.289, "standard_error": 0.069, "cells": 127, "mean_from_the_stack_with_no_layer": -0.021}, "r2SCAN": {"vacuum_step_hafnia_less_silica_eV": -1.349, "slab_gap_eV": 4.214, "highest_filled_state_shares": {"O": 0.94, "Si": 0.03, "Hf": 0.01, "Y": 0.02, "B": 0.0}, "lowest_empty_state_shares": {"O": 0.4, "Si": 0.0, "Hf": 0.6, "Y": 0.0, "B": 0.0}, "threshold_shift_V": 0.119, "largest_force_left_eV_per_angstrom": 1.714, "dopants": {"B": {"effective_coordination_number": 2.91, "oxygen_bond_angstrom": 1.38, "share_of_its_oxygens_on_Si": 0.33, "share_of_its_oxygens_on_Hf": 0.33}, "Y": {"effective_coordination_number": 5.34, "oxygen_bond_angstrom": 2.292, "share_of_its_oxygens_on_Si": 0.5, "share_of_its_oxygens_on_Hf": 0.54}}, "Si_O_Si_bridges": 42, "oxygens_on_one_Si": 12, "O_O_bonds": 0}, "structure_from_the_learned_potentials": {"cell_angstrom": [10.5, 10.5, 29.0], "elements": "O Si O O Si Si O O O O O Si O Si O Si O O Si O O O O Si Si O Si O Si O Si O O O Si Si O O Si O O O Si O Si O Si Si Si O O O Si Si O O O Si O O O O O O O Si O O O O O O O O O Hf Hf O O O O O O O O Hf O O O O O O O Hf O O O O O O Hf Hf O O O O Hf O Hf Hf O O O Hf Hf O O O O Hf O O O Hf O Hf O O O Hf Hf Hf O Hf O Hf O Hf Hf Hf Hf O O Hf O O Y O O O B O O Y Y O O O O B Y Y O Y", "tags": "10000011001001100010110110111100101010111001000100110000111000100000101021221112222212211222121221111221111112211112122111212222222222111122111111111111111111111111", "positions_angstrom": [[8.218, 9.485, 9.61], [5.124, 1.172, 6.202], [5.323, 3.706, 8.54], [8.865, 1.651, 5.905], [7.66, 2.62, 6.424], [10.136, 1.412, 6.875], [3.474, 9.438, 13.858], [4.238, 0.279, 10.307], [8.237, 4.099, 6.172], [4.528, 6.225, 8.546], [10.196, 9.244, 11.669], [8.641, 9.618, 8.032], [7.549, 8.554, 5.18], [4.703, 1.506, 11.216], [1.899, 4.389, 12.287], [0.167, 6.698, 8.566], [8.772, 8.165, 7.33], [3.753, 8.69, 9.007], [3.039, 10.085, 9.421], [9.89, 0.076, 7.754], [10.442, 6.819, 12.744], [5.533, 1.4, 12.603], [0.75, 8.021, 7.77], [9.908, 7.631, 11.509], [0.486, 0.082, 11.238], [2.434, 0.303, 8.066], [7.323, 8.537, 10.623], [8.298, 7.439, 11.258], [2.405, 3.672, 10.98], [3.298, 4.527, 9.939], [5.025, 7.752, 8.591], [9.002, 6.321, 5.362], [6.087, 1.988, 10.333], [10.246, 2.674, 7.904], [10.196, 1.616, 13.684], [6.013, 2.256, 8.737], [10.104, 1.018, 10.223], [3.163, 4.462, 7.143], [10.25, 2.568, 9.608], [7.821, 8.049, 13.996], [6.637, 9.269, 11.939], [3.552, 1.296, 5.822], [1.809, 5.321, 6.841], [0.757, 1.048, 12.555], [9.44, 5.14, 6.39], [1.423, 5.681, 8.394], [2.34, 0.419, 6.456], [8.425, 7.409, 15.424], [8.935, 7.883, 5.722], [7.305, 10.165, 7.308], [1.824, 10.057, 10.483], [9.511, 8.514, 15.878], [4.047, 4.688, 8.535], [1.264, 8.144, 6.221], [5.156, 1.198, 7.84], [0.493, 4.634, 6.12], [6.156, 7.897, 9.725], [6.461, 8.792, 13.507], [9.032, 3.296, 10.366], [9.471, 5.82, 7.868], [0.996, 1.225, 6.05], [10.416, 8.448, 5.317], [8.83, 5.845, 15.243], [2.024, 6.709, 5.974], [6.22, 2.295, 5.712], [6.49, 9.203, 6.259], [7.465, 2.416, 8.028], [5.609, 8.139, 7.115], [0.003, 7.116, 10.08], [2.268, 9.375, 5.934], [1.228, 3.023, 10.065], [5.518, 10.246, 5.525], [4.439, 5.008, 23.77], [2.769, 0.528, 16.561], [6.923, 10.257, 22.002], [8.398, 3.258, 23.389], [9.799, 6.904, 19.584], [5.666, 8.486, 20.164], [0.527, 6.78, 18.057], [1.673, 3.254, 22.003], [4.441, 8.506, 23.766], [6.92, 3.259, 22.006], [9.645, 3.266, 21.802], [4.441, 1.507, 23.766], [3.087, 6.473, 17.584], [5.808, 5.008, 22.296], [4.398, 10.26, 21.809], [8.55, 1.272, 19.449], [4.895, 1.872, 14.862], [1.673, 6.754, 22.005], [1.999, 1.502, 23.816], [9.693, 1.51, 23.755], [0.361, 3.131, 17.986], [0.56, 5.005, 22.288], [9.76, 3.224, 13.622], [7.253, 8.509, 23.817], [1.998, 5.002, 23.818], [0.495, 1.562, 20.152], [3.2, 8.656, 19.27], [7.66, 1.666, 16.497], [1.79, 1.572, 17.933], [0.563, 8.504, 22.286], [4.394, 6.76, 21.811], [5.474, 4.983, 20.128], [7.934, 6.443, 18.957], [2.92, 5.037, 19.789], [6.926, 1.678, 18.353], [5.536, 3.165, 18.265], [6.866, 8.288, 18.408], [0.563, 1.504, 22.285], [7.254, 1.507, 23.816], [5.612, 1.494, 20.187], [8.091, 3.625, 18.513], [9.969, 10.26, 19.667], [4.062, 3.268, 19.63], [1.999, 8.506, 23.817], [2.899, 3.321, 17.922], [6.922, 6.757, 22.007], [1.676, 10.255, 22.0], [1.623, 4.989, 17.713], [0.707, 10.295, 18.113], [5.459, 6.759, 18.245], [9.692, 5.01, 23.762], [9.723, 3.127, 19.616], [9.693, 8.506, 23.757], [8.399, 6.756, 23.39], [4.393, 3.263, 21.811], [9.646, 6.759, 21.801], [7.251, 5.007, 23.82], [3.144, 3.254, 23.395], [8.399, 10.256, 23.387], [5.81, 1.507, 22.295], [9.649, 10.258, 21.801], [3.145, 10.254, 23.393], [0.394, 8.505, 20.242], [6.602, 4.981, 18.382], [3.157, 1.266, 19.414], [3.978, 6.723, 19.626], [3.145, 6.754, 23.395], [5.811, 8.508, 22.294], [4.506, 10.231, 19.709], [10.481, 4.998, 20.07], [4.233, 8.803, 16.508], [4.27, 10.452, 15.346], [8.742, 0.894, 13.254], [6.274, 10.013, 14.573], [7.927, 3.794, 15.452], [7.11, 7.722, 16.451], [8.642, 8.865, 19.049], [6.344, 4.969, 16.396], [5.651, 2.163, 13.813], [3.081, 7.137, 14.574], [10.41, 1.114, 15.185], [8.553, 10.43, 15.314], [7.887, 2.34, 11.894], [6.048, 10.262, 18.237], [6.693, 3.083, 13.732], [5.183, 7.751, 13.736], [3.496, 2.504, 11.411], [3.786, 8.1, 13.981], [4.794, 6.709, 16.044], [0.657, 5.164, 13.827], [1.379, 4.885, 15.851], [2.052, 8.538, 17.341]]}, "structure_after_r2SCAN": {"cell_angstrom": [10.5, 10.5, 29.0], "elements": "O Si O O Si Si O O O O O Si O Si O Si O O Si O O O O Si Si O Si O Si O Si O O O Si Si O O Si O O O Si O Si O Si Si Si O O O Si Si O O O Si O O O O O O O Si O O O O O O O O O Hf Hf O O O O O O O O Hf O O O O O O O Hf O O O O O O Hf Hf O O O O Hf O Hf Hf O O O Hf Hf O O O O Hf O O O Hf O Hf O O O Hf Hf Hf O Hf O Hf O Hf Hf Hf Hf O O Hf O O Y O O O B O O Y Y O O O O B Y Y O Y", "tags": "10000011001001100010110110111100101010111001000100110000111000100000101021221112222212211222121221111221111112211112122111212222222222111122111111111111111111111111", "positions_angstrom": [[8.223, 9.524, 9.604], [5.124, 1.172, 6.202], [5.323, 3.706, 8.54], [8.865, 1.651, 5.905], [7.66, 2.62, 6.424], [10.136, 1.412, 6.875], [3.6, 9.633, 13.904], [4.156, 0.309, 10.26], [8.237, 4.099, 6.172], [4.528, 6.225, 8.546], [10.15, 9.202, 11.643], [8.641, 9.618, 8.032], [7.549, 8.554, 5.18], [4.747, 1.442, 11.198], [1.765, 4.258, 12.115], [0.167, 6.698, 8.566], [8.772, 8.165, 7.33], [3.753, 8.69, 9.007], [3.012, 10.059, 9.389], [9.89, 0.076, 7.754], [10.389, 6.798, 12.705], [5.434, 1.001, 12.584], [0.75, 8.021, 7.77], [9.913, 7.591, 11.448], [0.504, -0.008, 11.212], [2.434, 0.303, 8.066], [7.36, 8.49, 10.545], [8.355, 7.338, 11.014], [2.468, 3.559, 10.903], [3.27, 4.524, 9.907], [5.025, 7.752, 8.591], [9.002, 6.321, 5.362], [6.146, 1.913, 10.33], [10.246, 2.674, 7.904], [10.452, 1.385, 13.711], [6.013, 2.256, 8.737], [10.043, 1.017, 10.319], [3.163, 4.462, 7.143], [10.356, 2.538, 9.587], [7.56, 7.282, 13.506], [6.698, 9.173, 11.873], [3.552, 1.296, 5.822], [1.809, 5.321, 6.841], [0.958, 0.909, 12.5], [9.44, 5.14, 6.39], [1.423, 5.681, 8.394], [2.34, 0.419, 6.456], [8.426, 6.922, 14.891], [8.935, 7.883, 5.722], [7.305, 10.165, 7.308], [1.76, 9.934, 10.386], [9.607, 8.005, 15.17], [4.047, 4.688, 8.535], [1.264, 8.144, 6.221], [5.156, 1.198, 7.84], [0.493, 4.634, 6.12], [6.173, 7.87, 9.685], [6.44, 8.478, 13.358], [9.226, 3.331, 10.398], [9.471, 5.82, 7.868], [0.996, 1.225, 6.05], [10.416, 8.448, 5.317], [8.924, 5.364, 14.841], [2.024, 6.709, 5.974], [6.22, 2.295, 5.712], [6.49, 9.203, 6.259], [7.465, 2.416, 8.028], [5.609, 8.139, 7.115], [0.132, 7.114, 10.081], [2.268, 9.375, 5.934], [1.404, 2.751, 9.964], [5.518, 10.246, 5.525], [4.16, 4.742, 23.065], [2.997, -0.133, 16.7], [6.645, 9.991, 21.297], [8.12, 2.991, 22.684], [9.59, 6.576, 18.883], [5.325, 8.277, 19.404], [0.333, 6.434, 17.37], [1.395, 2.988, 21.298], [4.162, 8.24, 23.061], [6.642, 2.992, 21.301], [9.367, 3.0, 21.097], [4.163, 1.241, 23.062], [2.916, 6.262, 17.001], [5.53, 4.742, 21.592], [4.12, 9.993, 21.104], [8.253, 1.175, 19.117], [5.21, 1.638, 14.844], [1.395, 6.488, 21.3], [1.72, 1.236, 23.112], [9.415, 1.243, 23.05], [0.179, 2.937, 17.33], [0.281, 4.738, 21.583], [9.812, 2.906, 13.514], [6.974, 8.242, 23.112], [1.719, 4.736, 23.113], [0.26, 1.271, 19.366], [2.834, 8.356, 18.638], [7.803, 1.313, 16.2], [1.495, 1.255, 17.366], [0.284, 8.237, 21.581], [4.116, 6.493, 21.106], [5.262, 4.71, 19.5], [7.685, 6.345, 18.462], [2.713, 4.757, 19.061], [6.732, 1.476, 17.882], [5.402, 2.956, 17.67], [6.463, 8.1, 17.591], [0.285, 1.237, 21.58], [6.975, 1.24, 23.111], [5.3, 1.223, 19.509], [8.005, 3.47, 17.763], [9.594, 10.006, 18.943], [3.863, 2.97, 18.973], [1.72, 8.239, 23.112], [2.719, 2.912, 17.259], [6.644, 6.491, 21.302], [1.397, 9.989, 21.295], [1.519, 4.679, 17.173], [0.268, 10.032, 17.302], [5.251, 6.392, 17.599], [9.413, 4.743, 23.057], [9.528, 2.885, 18.954], [9.415, 8.24, 23.052], [8.121, 6.489, 22.685], [4.115, 2.996, 21.106], [9.368, 6.492, 21.096], [6.973, 4.741, 23.115], [2.865, 2.987, 22.69], [8.121, 9.99, 22.682], [5.532, 1.24, 21.59], [9.371, 9.992, 21.096], [2.867, 9.987, 22.688], [-0.036, 8.268, 19.516], [6.456, 4.782, 17.811], [2.796, 1.104, 19.018], [3.757, 6.508, 18.947], [2.867, 6.487, 22.69], [5.533, 8.242, 21.59], [4.05, 10.003, 18.916], [10.306, 4.742, 19.409], [4.755, 8.364, 16.228], [4.674, 10.273, 15.451], [9.042, 0.561, 13.399], [6.574, 9.608, 14.526], [7.957, 3.4, 15.232], [7.214, 7.181, 15.976], [8.281, 8.983, 17.882], [6.235, 4.641, 15.823], [5.82, 1.809, 13.663], [2.766, 7.497, 14.596], [10.884, 0.987, 15.204], [8.954, 10.101, 15.403], [8.257, 1.938, 11.74], [5.764, 10.241, 17.522], [6.878, 2.659, 13.406], [4.932, 7.675, 13.458], [3.677, 2.581, 11.446], [3.661, 8.277, 13.918], [4.649, 6.287, 15.442], [0.368, 4.902, 13.562], [1.621, 4.654, 15.286], [1.845, 8.127, 16.507]]}, "run_times": ["melt and quench of 2 cells with the learned potential PET-MAD, 64 runs (164 atoms): 1,966 to 5,581 s each on 4 vCPUs (AMD EPYC, Intel Xeon).", "r²SCAN relaxation, 127 runs (164 atoms): 121 to 955 s each on 16 vCPUs (AMD EPYC, Intel Xeon).", "HSE06 single point, 4 runs (164 atoms): 541 to 671 s each on 16 vCPUs (AMD EPYC)."]}